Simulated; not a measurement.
{"formula": "Sn2SeS3", "space_group": "Pm", "property": "band gap", "method": {"name": "HSE06, without phonons or spin–orbit coupling, but for the values that name the coupling", "program": "dft", "known_error": "In our tests on 150 semiconductors to which it gave 1 to 4 eV, HSE06 missed the measured gap by 0.3 eV on average, and was up to about 1 eV too narrow in ionic ones."}, "notes": ["HSE06's band edges were sought on its k-mesh, at points where the ground state's bands lie at or near their edges, and where its own levels pointed to a narrower gap. So a place that symmetry doesn't fix is usually taken from those bands, and is only rough.", "The change that spin–orbit coupling makes to the gap is from HSE06 made self-consistent with it.", "Coordinates of k are in the reciprocal axes of the conventional cell."], "structure": {"cell": {"a": 6.049, "b": 3.703, "c": 6.408, "beta": 89.96}, "sites": [["Sn", "1a", 0, 0, 0], ["Sn", "1b", 0.003, 0.5, 0.4965], ["Se", "1a", 0.7362, 0, 0.664], ["S", "1a", 0.2435, 0, 0.3305], ["S", "1b", 0.2413, 0.5, 0.8322], ["S", "1b", 0.7616, 0.5, 0.1664]], "relaxed_in": "r²SCAN+rVV10", "starting_structure": "a calculated one from the Open Quantum Materials Database"}, "values": {"band_gap_eV": 1.77, "gap_type": "indirect", "valence_top_at": "zone-boundary point k = (0, 0, 0.5)", "conduction_bottom_at": "near k = (0.29, 0.5, −0.48)", "least_direct_gap_eV": 1.92, "least_direct_gap_at": "near k = (0.29, 0, −0.11)", "band_gap_with_spin_orbit_eV": 1.75, "least_direct_gap_with_spin_orbit_eV": 1.89}, "ground_state": {"method": "r²SCAN+rVV10", "program": "dft", "energy_above_hull_meV_per_atom": 6, "band_gap_eV": 1.33, "band_gap_with_spin_orbit_eV": 1.3, "magnetic_order": "none"}, "run_times": {"this_property": ["HSE06 single point with band energies, 2 runs (6 atoms): 14 s (45 k-points, bands at 3 k-points) and 28 s (108 k-points, bands at 11 k-points) on 16 vCPUs (AMD EPYC).", "HSE06+SOC single point with band energies (6 atoms, 45 k-points, bands at 3 k-points): 96 s on 16 vCPUs (AMD EPYC).", "Together these used 37 vCPU-minutes."]}}